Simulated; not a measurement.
{"formula": "SrPt2Bi2", "space_group": "P4/nmm", "property": "electric field gradients and quadrupole couplings", "method": {"name": "r²SCAN+rVV10", "program": "dft", "known_error": "In our tests on 74 crystals, 83 quadrupole couplings of various elements lay typically 10% from the measured ones, and within 25% four times in five, though small ones can be far off."}, "notes": ["Spin–orbit coupling is left out, which can move the gradients at and beside Pt and Bi. In our tests it moved some heavy elements' by next to nothing, and Bi's in Bi₂Se₃ by over half."], "caution": "Some of these results are doubtful; see the notes after them.", "values": {"sites": null}, "structure": {"origin_choice": 2, "cell": {"a": 4.868, "c": 10.676}, "sites": [["Sr", "2c", 0.25, 0.25, 0.2339], ["Pt", "2a", 0.75, 0.25, 0], ["Pt", "2c", 0.25, 0.25, 0.6259], ["Bi", "2b", 0.75, 0.25, 0.5], ["Bi", "2c", 0.25, 0.25, 0.8772]], "relaxed_in": "r²SCAN+rVV10", "starting_structure": "a guess, made by putting other elements into another crystal's structure, and relaxing or resizing it with learned potentials"}, "ground_state": {"method": "r²SCAN+rVV10", "program": "dft", "energy_above_hull_meV_per_atom": 50, "magnetic_order": "none"}, "notes_on_the_results": {"notes": ["The gradients are for atoms at rest. Vzz is the tensor's principal value of largest size, in 10²¹ V/m², and η its asymmetry. C_Q is the size of eQVzz/h, for ²⁰⁹Bi, which has spin 9/2 and Q = −422 mb (arXiv:2503.19488). A site's number counts its element's sites in the structure's order. None is given as a value, since a gradient at Bi didn't settle.", "At Bi1, Vzz = −25.3 along c and η = 0, so ²⁰⁹Bi has C_Q = 259 MHz and its highest NQR line at 43.1 MHz.", "The gradient at Bi2 didn't settle, since its Vzz of about +0.38 changes by 0.22 on a coarser mesh of k-points.", "By Löwdin's projections, Bi1's p orbital along the axis of Vzz holds 1.20 electrons, and the two across it 1.03 each on average. These counts move charge from anions to cations, so they compare only between sites with like neighbours, and to about 0.03 electron. In our tests an imbalance of under 0.2 electron followed the gradient poorly.", "Vzz at other sites: Sr +0.14, Pt1 +0.61, Pt2 −0.30. Vzz at Pt2 is unsure, since it changes much with the k-points.", "At another element's site that isn't called unsure, a coarser mesh of k-points may change the gradient by up to a quarter, or by 0.04 × 10²¹ V/m² where it is small.", "The remaining notes are on the crystal's structure and ground state.", "Another structure of this formula, one built by analogy with a form of SrPd₂Bi₂, in space group P2_1/m, lies 25 meV per atom below the crystal."]}, "run_times": {"this_property": ["r²SCAN+rVV10 single point with electric field gradients, 2 runs (10 atoms, 800 eV cutoff): 69 s (726 k-points) and 74 s (1,568 k-points) on 16 vCPUs (Intel Xeon).", "r²SCAN+rVV10 single point (10 atoms, 384 k-points): 57 s on 4 vCPUs (Intel Xeon).", "Together these used 42 vCPU-minutes."]}}